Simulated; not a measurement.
{"formula": "SrV(AsO4)2", "space_group": "C2/m", "property": "dielectric response", "method": {"name": "r²SCAN+U (U = 1 eV on V) finite displacements for the vibrations and the Born charges, by forces and Berry phases, and HSE06 perturbation theory for the electronic permittivity, at 0 K, in its magnetic order and averaged over that order's domains", "program": "dft", "known_error": "In our tests of this method on magnetic insulators in which HSE06 gave a value, most of them with a U, the electronic permittivity was typically 5% from the measured one (12 crystals, whose mean errors reached 10%), and the static one typically 7% (15, many measured at room temperature, whose mean errors reached 21%)."}, "notes": ["Perturbation theory here doesn't take r²SCAN with spin, so the electronic permittivity is HSE06's, on the same structure.", "The indices and the reflectance, at normal incidence, hold well below the gap and above the vibrations, and the polarisability is by Clausius and Mossotti's relation. A single permittivity is a mean over directions, and the single index and the reflectance follow from the mean electronic permittivity. The principal indices are listed lowest first, and the birefringence is their spread.", "Tensors have x along a and y in the plane of a and b, and a Born tensor is that of the atom at its site's listed position, with a row for each direction of the field. An element's sites are numbered in the structure's order.", "The listed frequencies are harmonic, at Γ and transverse, with each degenerate set given once, and a negative one is imaginary. Stability away from Γ wasn't calculated.", "The remaining notes are on the crystal's structure and ground state.", "r²SCAN+U can choose the wrong magnetic order, or give one to a crystal that really has none.", "A U can give moments to a compound with one d electron that really has none, as it does the metal SrVO₃, and VO₂, whose ions really pair."], "caution": "Some of these results are doubtful; see the notes after them.", "values": {"static_permittivity": null, "electronic_permittivity": 3.51, "ionic_permittivity": null, "refractive_index": 1.87, "principal_refractive_indices": [1.809, 1.884, 1.925], "birefringence": 0.116, "reflectance_below_the_gap": 0.092, "electronic_polarisability_Å3_per_formula_unit": 17.7, "static_permittivity_tensor": null, "electronic_permittivity_tensor": [[3.69, 0, 0.07], [0, 3.55, 0], [0.07, 0, 3.29]], "born_charges_e": [{"site": "Sr", "mean": 2.65, "tensor": [[2.4, 0, 0.13], [0, 2.27, 0], [-0.46, 0, 3.29]]}, {"site": "V", "mean": 5.39, "tensor": [[6.82, 0, -1.37], [0, 5.37, 0], [1.27, 0, 3.99]]}, {"site": "As", "mean": 4.11, "tensor": [[4.35, 0, 1.09], [0, 4.59, 0], [-0.32, 0, 3.4]]}, {"site": "O1", "mean": -2.27, "tensor": [[-4.19, 0, -1.28], [0, -1.2, 0], [-1.06, 0, -1.42]]}, {"site": "O2", "mean": -1.7, "tensor": [[-1.69, 0, 0.11], [0, -1.38, 0], [0.5, 0, -2.02]]}, {"site": "O3", "mean": -2.08, "tensor": [[-1.54, 0.86, 0.35], [0.72, -2.91, -0.92], [0.24, -0.65, -1.79]]}], "infrared_active_frequencies_cm-1": [-23, 101, 147, 153, 216, 231, 263, 276, 334, 342, 366, 450, 468, 533, 751, 752, 833, 890], "permittivity_that_each_adds": null, "other_optical_frequencies_cm-1": [123, 128, 168, 194, 260, 304, 367, 391, 404, 426, 523, 753, 782, 890, 926], "highest_polar_longitudinal_frequency_cm-1": 947}, "structure": {"cell": {"a": 8.063, "b": 5.452, "c": 7.413, "beta": 94.12}, "sites": [["Sr", "2a", 0, 0, 0], ["V", "2c", 0, 0, 0.5], ["As", "4i", 0.3719, 0, 0.713], ["O", "4i", 0.2291, 0, 0.5327], ["O", "4i", 0.3031, 0, 0.9177], ["O", "8j", -0.0104, 0.2435, 0.6944]], "relaxed_in": "r²SCAN+U (U = 1 eV on V)", "starting_structure": "a calculated one from the Open Quantum Materials Database"}, "ground_state": {"method": "r²SCAN+U", "program": "dft", "energy_above_hull_meV_per_atom": 30, "magnetic_order": "antiferromagnetic"}, "notes_on_the_results": {"notes": ["The static permittivity is too unsure to count as a result. A polar vibration, at 23i cm⁻¹, is too near zero to tell whether the crystal would distort, since for such a vibration a real frequency under 25 cm⁻¹ can't be told from an imaginary one. From the electrons and the real vibrations alone, the static permittivity would be 11.7 along b, and from 7.93 to 13.8 in the plane of a and c, with a mean of 11.1. That leaves out a polar vibration that came out imaginary or at zero, so a real crystal's value may be far higher for a field along that vibration's dipole.", "The lowest optical vibration's kinetic energy is 54% Sr and 41% O, and the highest one's 80% O and 20% As.", "By site, the lowest vibration's kinetic energy is 54% Sr and 30% O2.", "The structure's symmetry forbids piezoelectricity.", "For comparison, the crystal was relaxed again and calculated wholly in PBEsol, with a U of 2.4 eV on V. Its volume there is 0.4% smaller. Its gap on the k-mesh is then 1.48 eV. That gives a mean electronic permittivity of 4.15 and no firm static one, with the lowest vibration at 37i cm⁻¹. That relaxation, and any run in PBEsol with phonons or Berry phases, count in this record's times, but not in its values."]}, "run_times": {"this_property": ["r²SCAN+U finite-difference Γ-point phonons with their ground state (24 atoms, 54 k-points, spin-polarised): 57 min on 16 vCPUs (AMD EPYC).", "r²SCAN+U single point with Berry-phase polarisation, 37 runs (24 atoms, 96 k-points, spin-polarised): 14 to 58 s each on 16 vCPUs, summing to 27 min.", "HSE06 single point (24 atoms, 16 k-points, spin-polarised): 5.3 min on 16 vCPUs (AMD EPYC).", "HSE06 DFPT permittivity and Born charges with their ground state (24 atoms, 16 k-points, further k-points of its own for the field's response, spin-polarised): 6.2 min on 32 vCPUs (AMD EPYC).", "PBEsol+U single point, 3 runs (24 atoms, spin-polarised): from 10 s (45 k-points) to 22 s (112 k-points) on 16 vCPUs (AMD EPYC), summing to 43 s.", "PBEsol+U single point, 2 runs (24 atoms, 16 k-points, spin-polarised, light settings): 14 to 15 s each on 4 vCPUs (AMD EPYC).", "PBEsol+U search for the lowest filling of the orbitals, 2 runs (24 atoms, 12 k-points, spin-polarised, light settings): 10 to 64 s each on 4 vCPUs (AMD EPYC).", "PBEsol+U relaxation (24 atoms, 45 k-points, spin-polarised, 9 steps): 25 s on 16 vCPUs (AMD EPYC).", "PBEsol+U single point with band energies, 3 runs (24 atoms, 112 k-points, spin-polarised): from 23 s (bands at 15 k-points) to 30 s (bands at 147 k-points) on 16 vCPUs (AMD EPYC), summing to 78 s.", "PBEsol+U DFPT Γ-point phonons, permittivity and Born charges with their ground state (24 atoms, 54 k-points, further k-points of its own for the field's response, spin-polarised): 2.5 min on 16 vCPUs (AMD EPYC).", "PBEsol+U DFPT Γ-point phonons with their ground state (24 atoms, 225 k-points, spin-polarised): 11 min on 16 vCPUs (Intel Xeon).", "Together these used 31 vCPU-hours."]}}